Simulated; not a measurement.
{"formula": "LaPt2Zn2", "space_group": "I4/mmm", "property": "electron–phonon coupling and superconductivity", "method": {"name": "Harmonic phonons and their coupling to the electrons by linear response in r²SCAN, without spin–orbit coupling, and then the isotropic Eliashberg equations, with an assumed μ* of 0.13, the conventional value (arXiv:cond-mat/9604124), which we take at the phonons' root mean square energy", "program": "dft", "known_error": "In our tests on 39 superconductors it gave 0.3 to 5.5 times the measured transition temperature, and typically 1.3 times, on 20 its λ was typically 1.5 times the value inferred from experiment, and a few metals that hardly superconduct, or don't, got transitions of up to 12 K."}, "notes": ["The mesh of phonons stands for a supercell 11 Å wide. The electrons' smearing of 0.4 eV, with which the phonons were calculated, can hide a weak charge-density wave. For the sums over the Fermi surface, the phonons and their coupling were interpolated onto a much denser mesh.", "Spin–orbit coupling is left out, which may matter with Pt.", "Our own script gets the gap at 0 K, which is Δ and not 2Δ, from the isotropic transition by Mitrović's fit, the coherence length from that gap, and the penetration depth from λ and the plasma energy, as means over directions for a crystal without defects."], "caution": "Some of these results are doubtful; see the notes after them.", "structure": {"cell": {"a": 4.04, "c": 11.887}, "sites": [["La", "2a", 0, 0, 0], ["Pt", "4e", 0, 0, 0.3851], ["Zn", "4d", 0, 0.5, 0.25]], "relaxed_in": "r²SCAN", "starting_structure": "a calculated one from the Open Quantum Materials Database"}, "values": {"electron_phonon_coupling_lambda": 0.49, "lambda_by_the_element_that_moves": {"La": 0.1, "Pt": 0.28, "Zn": 0.11}, "three_lowest_branches_share_of_lambda_percent": 57, "most_strongly_coupled_share_of_the_zone_that_gives_half_of_lambda_percent": 35, "superconducting_temperature_K": 0.4, "superconducting_temperature_at_other_mu_star_K": {"0.10": 0.72, "0.16": 0.2}, "superconducting_temperature_anisotropic_K": 0.43, "superconducting_temperature_by_mcmillans_formula_K": 0.5, "superconducting_temperature_by_allen_and_dynes_formula_K": 0.51, "superconducting_gap_meV": 0.061, "london_penetration_depth_nm": 46, "coherence_length_nm": 1600, "sommerfeld_coefficient_with_phonon_enhancement_mJ_per_K2_per_mol_of_formula_units": 7.2, "states_of_both_spins_at_fermi_level_per_eV_per_atom": 0.41, "plasma_energy_eV": 5.2, "root_mean_square_fermi_speed_1e6_m_per_s": 0.7, "coupling_weighted_logarithmic_mean_phonon_energy_meV": 6.7, "coupling_weighted_root_mean_square_phonon_energy_meV": 10, "lambda_times_mean_square_phonon_energy_meV2": 51, "phonon_energy_below_which_half_of_lambda_lies_meV": 6.7, "highest_phonon_energy_meV": 24}, "ground_state": {"method": "r²SCAN", "program": "dft", "energy_above_hull_meV_per_atom": 0, "magnetic_order": "none"}, "notes_on_the_results": {"notes": ["The anisotropic transition temperature is from equations that let the gap vary over the Fermi surface, and follow the density of states away from the Fermi level. At a quarter of that temperature, the middle 90% of the states at the Fermi level have gaps of 0.050 to 0.082 meV, a spread of 50% of their mean. With a transition under 1 K, that spread is unsure, and isn't among the values.", "With an eighth of the points on the mesh for the Fermi surface, λ comes out within 1%, and the transition within 0.1 K. The full mesh's density of states is within 3% of the converged one. The phonons' own mesh wasn't refined. At q = (0.5, 0, 0.5) in the reciprocal axes of the cell that is given, where a distortion would double the primitive cell, the phonons are merely interpolated, so an instability there could be missed."]}, "run_times": {"this_property": ["r²SCAN single point, 2 runs (5 atoms): 4 s (100 k-points) and 10 s (864 k-points) on 4 vCPUs (Intel Xeon).", "r²SCAN relaxation (5 atoms, 400 k-points, 3 steps): 9 s on 4 vCPUs (Intel Xeon).", "r²SCAN DFPT electron–phonon coupling with its ground state, Boltzmann resistivity and Eliashberg equations (5 atoms, 432 k-points, 16-point q-mesh, 8,192-point fine k- and q-mesh): 2.5 h on 16 vCPUs (Intel Xeon).", "Together these used 39 vCPU-hours."]}}